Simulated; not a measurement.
{"material": "amorphous In₄₀Ga₃₂Sn₂₈ oxide", "family": "amorphous oxide semiconductors", "design": {"base": "Ga", "second": "Sn", "second_percent": 28, "third": "In", "third_percent": 40, "fourth": null, "fourth_percent": 0}, "nominal_atomic_percent": {"Ga": 12.12, "In": 15.15, "O": 62.12, "Sn": 10.61}, "method": "One cell of this glass, which learned potentials quenched from the melt and DFT then relaxed. One cell's values scatter about the glass's. Springs kept the hot anions from pairing. So fast a quench leaves more disorder than a real glass has, and the composition may really crystallise or unmix. VASP then calculated the cells in r²SCAN+rVV10 at one k-point, without spin. A cell counts as relaxed if no force is over 0.15 eV/Å. A learned potential proposes how the ions follow a strain or a field, and directions in which it slides are pinned. That can leave one cell's modulus a fifth too high. The moduli are Voigt's averages, an upper bound. Neighbours are counted within 1.32 times the cation's usual distance to its three nearest anions, and their means are over the cations. The mean bond length averages each kind of bond's median. The formation energy is from the elements' crystals and molecules, whose runs had their own cutoff and k-meshes, with no correction. The electrons' responses are plain r²SCAN's. The spectrum is of independent electrons on a finer mesh, with the empty bands raised by HSE06's shift. Tauc's line is fitted where α is 30,000 to 200,000 per cm, and no gap is given where it ends well below the cells' lowest transitions. The index is at 633 nm, from ε∞ in a finite field, with that spectrum's dispersion.", "check_against_measurements": {"summary": "Against measurements on dense films and bulk glasses of oxides and oxynitrides, this method's mean error, and its root-mean-square error in a change, were: density 1% low and 5% (45 cases); Young's modulus 18% low and 21% (29 cases); index 1% high and 3% (34 cases); dielectric constant κ 3% low and 37% (76 cases); Tauc gap 13% low and 23% (31 cases, and 1 with no value). Over amorphous materials of all sorts, they were 1% high and 2% for 50 bond lengths, and 1% high and 13% for 53 coordination numbers. No formation energy or thermal conductivity was compared.", "properties": {"density": {"bar": "met", "least_change_taken_as_resolved": "12%"}, "Young's modulus": {"bar": "missed, with an error in a change of 21% (23% among films), against a bar of 11% and 64% for predicting no change", "least_change_taken_as_resolved": "26%"}, "refractive index": {"bar": "missed, with an error in a change of 4.1% among films, against a bar of 3.5% and 19% for predicting no change", "least_change_taken_as_resolved": "7%"}, "dielectric constant κ": {"bar": "missed, with an error in a change of 37% (45% among films), against a bar of 15% and 90% for predicting no change", "least_change_taken_as_resolved": "57%"}, "mean bond length": {"bar": "missed, with an error in a change of 2.7% among films, against a bar of 2% and 22% for predicting no change", "least_change_taken_as_resolved": "4%"}, "mean coordination number": {"bar": "missed, with an error in a change of 13% (15% among films), against a bar of 10% and 69% for predicting no change", "least_change_taken_as_resolved": "17%"}}}, "atoms_in_the_cell": {"Ga": 12, "In": 16, "O": 64, "Sn": 11}, "density_g_per_cm3": 6.345, "youngs_modulus_gpa": 108.058, "mean_coordination": 5.462, "mean_bond_length_angstrom": 2.067, "formation_energy_ev_per_atom": -1.833, "bulk_modulus_gpa": 106.912, "shear_modulus_gpa": 40.576, "failures": [], "structure_from_the_learned_potential": {"cubic_cell_side_angstrom": 11.021, "positions_angstrom": {"Ga": [[10.034, 10.48, 9.329], [3.244, 3.32, 7.386], [4.686, 6.011, 5.439], [9.223, 0.457, 3.475], [0.193, 1.595, 0.807], [6.135, 2.554, 4.201], [10.285, 5.277, 4.777], [1.147, 9.601, 3.82], [1.187, 10.009, 0.464], [3.516, 10.233, 5.154], [10.028, 4.853, 7.91], [7.009, 7.557, 0.83]], "In": [[4.932, 9.152, 7.382], [6.25, 0.083, 1.912], [9.962, 7.857, 2.782], [4.064, 7.877, 2.789], [5.244, 1.887, 10.23], [6.754, 8.997, 4.148], [1.618, 7.078, 0.64], [3.313, 1.493, 2.179], [1.739, 9.417, 8.295], [8.508, 2.221, 9.141], [2.34, 3.901, 10.255], [10.295, 4.762, 0.623], [7.482, 5.658, 3.657], [1.431, 7.016, 5.909], [9.831, 9.766, 6.044], [6.93, 5.007, 10.19]], "O": [[10.875, 5.6, 6.505], [2.146, 2.195, 6.532], [10.942, 10.362, 7.8], [5.424, 10.814, 9.235], [2.412, 4.736, 8.192], [3.671, 2.62, 9.102], [1.847, 7.398, 7.893], [10.558, 1.507, 4.647], [5.845, 4.261, 3.418], [4.591, 4.133, 6.318], [6.227, 3.507, 0.609], [3.484, 5.887, 2.351], [5.297, 9.472, 2.722], [7.981, 6.788, 10.458], [7.223, 1.14, 0.271], [9.56, 7.768, 7.939], [0.491, 3.953, 4.276], [0.858, 8.871, 1.991], [2.937, 5.922, 10.482], [2.698, 3.051, 3.457], [1.182, 5.113, 1.442], [10.869, 0.151, 10.744], [10.342, 6.914, 0.867], [3.225, 8.505, 0.953], [6.847, 2.67, 5.948], [10.266, 9.881, 3.724], [8.66, 4.577, 2.034], [2.226, 0.266, 4.206], [0.655, 8.928, 5.58], [7.726, 2.034, 3.353], [0.493, 3.081, 10.842], [0.629, 8.487, 10.196], [2.414, 10.399, 10.083], [9.622, 2.984, 7.535], [1.557, 0.61, 1.554], [8.564, 0.384, 5.474], [5.432, 5.397, 8.755], [5.319, 9.949, 5.474], [6.78, 8.52, 8.182], [7.788, 7.618, 2.454], [8.964, 9.266, 10.274], [4.1, 8.33, 9.188], [2.819, 8.747, 4.206], [8.79, 4.181, 4.965], [8.435, 0.252, 8.688], [5.564, 6.986, 4.044], [9.135, 6.669, 4.359], [6.677, 5.859, 5.999], [3.143, 10.168, 6.963], [8.056, 8.632, 5.741], [2.874, 5.749, 5.001], [4.499, 0.439, 0.684], [6.235, 9.151, 0.182], [4.353, 7.144, 6.843], [5.097, 1.373, 3.272], [3.645, 3.213, 0.846], [10.549, 5.506, 9.565], [6.611, 2.979, 8.848], [8.126, 5.267, 8.03], [9.74, 1.622, 1.894], [8.731, 3.56, 10.658], [5.815, 6.14, 0.8], [7.865, 10.359, 2.903], [0.598, 6.556, 3.852]], "Sn": [[1.914, 5.019, 3.337], [7.191, 9.914, 9.578], [9.876, 7.426, 9.92], [8.928, 2.348, 5.656], [4.2, 9.678, 10.66], [3.541, 6.422, 8.598], [6.362, 4.241, 7.249], [7.86, 7.172, 7.094], [1.409, 2.158, 4.759], [4.852, 4.615, 1.65], [8.041, 2.729, 1.452]]}}, "structure_relaxed_by_dft": {"cubic_cell_side_angstrom": 10.94, "positions_angstrom": {"Ga": [[10.048, 10.481, 9.172], [3.172, 3.324, 7.469], [4.461, 5.798, 5.348], [9.224, 0.421, 3.165], [0.152, 1.585, 0.818], [5.883, 2.372, 4.233], [10.055, 5.01, 4.797], [1.368, 9.572, 3.786], [1.272, 9.925, 0.439], [3.837, 10.571, 4.953], [9.892, 4.768, 7.996], [6.964, 7.735, 1.139]], "In": [[4.945, 8.833, 7.021], [6.463, 10.896, 1.54], [10.045, 7.831, 2.809], [4.178, 7.87, 2.704], [5.18, 1.956, 10.139], [7.149, 9.211, 4.088], [1.685, 7.024, 0.723], [3.267, 1.49, 2.305], [1.972, 9.487, 8.119], [8.319, 2.168, 9.232], [2.194, 3.906, 10.316], [10.116, 4.768, 0.681], [7.271, 5.582, 3.792], [1.246, 6.796, 6.103], [10.098, 10.004, 5.867], [6.83, 5.257, 10.154]], "O": [[10.837, 5.197, 6.492], [2.195, 2.083, 6.658], [0.117, 10.326, 7.708], [5.458, 10.843, 9.11], [2.295, 4.762, 8.21], [3.523, 2.641, 9.185], [1.77, 7.43, 7.977], [10.535, 1.26, 5.466], [5.631, 4.079, 3.414], [4.483, 4.065, 6.315], [6.03, 3.669, 0.507], [3.226, 5.979, 2.329], [5.855, 9.018, 2.394], [7.972, 6.892, 10.639], [7.299, 1.305, 0.036], [9.681, 7.527, 7.87], [0.291, 3.662, 4.132], [0.986, 8.735, 2.058], [3.017, 5.88, 10.515], [2.671, 3.055, 3.607], [1.133, 4.913, 1.374], [10.712, 0.102, 10.75], [10.349, 6.883, 0.914], [3.281, 8.608, 0.892], [6.692, 2.561, 5.939], [10.379, 9.964, 3.683], [8.445, 4.635, 2.128], [2.056, 0.38, 4.223], [0.786, 8.696, 5.401], [6.903, 1.733, 2.756], [0.325, 3.016, 10.679], [0.714, 8.449, 10.214], [2.467, 10.462, 9.947], [9.386, 2.936, 7.602], [1.554, 0.606, 1.537], [8.245, 0.503, 4.78], [5.312, 5.39, 8.736], [5.56, 9.764, 5.288], [6.784, 8.278, 7.908], [7.969, 7.461, 2.729], [8.936, 9.233, 9.977], [4.12, 8.344, 8.989], [3.164, 9.095, 3.958], [8.6, 3.844, 4.723], [8.449, 0.27, 8.375], [5.364, 6.679, 3.955], [8.847, 6.458, 4.973], [6.516, 5.807, 5.978], [3.366, 10.181, 6.737], [8.341, 8.878, 5.752], [2.593, 5.635, 4.972], [4.57, 0.503, 0.777], [6.309, 9.174, 10.912], [4.075, 6.973, 6.713], [4.611, 1.061, 3.926], [3.504, 3.22, 1.013], [10.519, 5.469, 9.585], [6.473, 2.921, 8.722], [8.027, 5.284, 8.014], [9.626, 1.827, 1.985], [8.543, 3.736, 10.592], [5.728, 6.302, 1.008], [8.175, 10.108, 2.343], [0.226, 6.266, 3.774]], "Sn": [[1.741, 4.871, 3.302], [7.18, 9.77, 9.166], [9.868, 7.411, 9.882], [8.741, 2.189, 5.775], [4.26, 9.706, 10.463], [3.466, 6.404, 8.602], [6.279, 4.246, 7.234], [8.082, 7.095, 6.762], [1.347, 2.128, 4.946], [4.692, 4.71, 1.685], [7.785, 2.886, 1.406]]}}, "run_times": ["melt and quench on the learned potential PET-MAD-S 1.6 (with VASP's single points, to correct its pressure), 6 runs (98 to 103 atoms): 2,405 to 5,892 s each on 16 vCPUs (AMD EPYC, Intel Xeon).", "r²SCAN+rVV10 relaxation in VASP, 6 runs (98 to 103 atoms): 1,469 to 9,197 s each on 16 vCPUs (AMD EPYC, Intel Xeon).", "r²SCAN response to a field in VASP, 4 runs (100 to 103 atoms): 1,650 to 4,286 s each on 16 vCPUs (AMD EPYC, Intel Xeon).", "r²SCAN response to a field in VASP (again, by damped steps, as the Born charges had missed their sum rule) (103 atoms): 7,485 s on 16 vCPUs (AMD EPYC).", "r²SCAN+rVV10 force constants in VASP, 4 runs (100 to 103 atoms): 1,837 to 2,137 s each on 16 vCPUs (AMD EPYC).", "r²SCAN+rVV10 elastic constants in VASP, 6 runs (98 to 103 atoms): 2,711 to 4,873 s each on 16 vCPUs (AMD EPYC, Intel Xeon).", "HSE06 levels in VASP, 4 runs (100 to 103 atoms): 361 to 736 s each on 16 vCPUs (AMD EPYC).", "r²SCAN optical spectrum in VASP, 4 runs (100 to 103 atoms): 1,093 to 2,997 s each on 16 vCPUs (AMD EPYC, Intel Xeon)."]}